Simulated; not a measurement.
{"formula": "LaSbTe", "space_group": "P4/nmm", "property": "electron–phonon coupling and superconductivity", "method": {"name": "An attempt at harmonic phonons and their coupling to the electrons by linear response in r²SCAN, without spin–orbit coupling", "program": "dft", "known_error": "In our tests, several metals that have been made had an imaginary phonon in PBEsol, and of the 48 that didn't, three had one in r²SCAN."}, "notes": ["The second relaxation and the linear response have no dispersion forces."], "structure": {"origin_choice": 2, "cell": {"a": 4.397, "c": 9.637}, "sites": [["La", "2c", 0.25, 0.25, 0.2773], ["Sb", "2a", 0.75, 0.25, 0], ["Te", "2c", 0.25, 0.25, 0.6274]], "relaxed_in": "r²SCAN+rVV10", "starting_structure": "a calculated one from the Materials Project"}, "values": {"electron_phonon_coupling_lambda": null, "superconducting_temperature_K": null}, "ground_state": {"method": "r²SCAN+rVV10", "program": "dft", "energy_above_hull_meV_per_atom": 0, "magnetic_order": "none"}, "notes_on_the_results": {"notes": ["No value is given. In r²SCAN it has an imaginary harmonic phonon, of 5.0i meV at Γ. The crystal may distort, or be held by its atoms' own motion, or the functional may be wrong. Over the two modes of that frequency, Sb has 94% of the atoms' mean square displacement. That displacement is 100% in the plane of a and b. Of the mean square motion between Sb and its nearest neighbours (Sb), 50% is along the bonds and the rest across them. For the linear response, the crystal was first relaxed again in r²SCAN, where its volume is 1.7% larger."]}, "run_times": {"this_property": ["r²SCAN single point, 2 runs (6 atoms): 6 s (64 k-points) and 12 s (486 k-points) on 4 vCPUs (AMD EPYC).", "r²SCAN relaxation (6 atoms, 196 k-points, 5 steps): 14 s on 4 vCPUs (AMD EPYC).", "r²SCAN DFPT electron–phonon coupling with its ground state, Boltzmann resistivity and Eliashberg equations, stopped early after an imaginary phonon (6 atoms, 216 k-points, 8-point q-mesh): 2.5 min on 16 vCPUs (AMD EPYC).", "Together these used 42 vCPU-minutes."]}}